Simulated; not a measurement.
{"property": "adsorption energy beyond DFT", "adsorbate": "NH3", "adsorbate_name": "ammonia", "adsorbate_formula": "H3N", "surface": "bare TiN(100)", "series": ["Adsorption of the hydrides of C, N, O and F on bare TiN(100), changing the element", "Adsorption of the hydrides of group 15 on bare TiN(100), changing the element", "Adsorption of ammonia and the methylamines on bare TiN(100), changing the number of methyl groups", "Adsorption of ammonia and the primary amines, RNH2, on bare TiN(100), changing the group R", "Adsorption of NHx on bare TiN(100), changing the number of H", "Adsorption of NH3 on the bare (100) faces of cubic nitrides and carbides, changing the compound", "Adsorption of NH3 on the metals, nitrides and oxides that meet in selective deposition, changing the surface"], "definition": "The energy of the slab with one adsorbate, less those of the relaxed clean slab and the free adsorbate, so that a negative one means binding. It has no zero-point, thermal or spin–orbit term.", "slab": "The slab was cut from the bulk crystal, with 4 atomic layers. The lowest 2 are held at the bulk's places. Its cell has 52 Ti and 52 N, and one adsorbate on one side, which is 0.86 per nm².", "structures": "A value beyond DFT is from single points on r²SCAN+rVV10's lattice and structures, and not at its own minimum. The structure with the adsorbate is the lowest found in which it stays whole, from poses that learned potentials proposed. Its N is bonded to 1 Ti of the surface.", "methods": {"RPA": "Exact exchange and the RPA's correlation on PBEsol's orbitals, with PAW, cutoffs of 570 eV for the orbitals and 200 eV for the response, and the DFT code's own corrections for that cutoff and for the mesh. It takes the whole slab, without spin, in a cell 22 Å high, with a shifted 2×2 mesh, and the free adsorbate in a box. The slab has Fermi–Dirac smearing of 0.1 eV.", "the functionals": "Plane-wave PAW DFT, with a dipole correction and Gaussian smearing of 0.2 eV, extrapolated to none. r²SCAN+rVV10 relaxed the slabs at a cutoff of 570 eV with a shifted 2×2 mesh, and their energies are single points with a Γ-centred 3×3 mesh. rev-vdW-DF2, vdW-DF2 and RPBE each relaxed the lowest structure and its references again, with no search of its own (so a looser form may be lower in it) and with the slab scaled to its own lattice, at 510 eV (570 for vdW-DF2). The free adsorbate is in a box, at Γ with 0.01 eV of smearing. The DFT code's cutoffs are the middle of a smooth edge, and its single points have its search for lower electronic states. The slab's runs have no spin."}, "known_errors": {"beyond DFT": "This sort of face and adsorbate is unchecked against measurements. In tests of convergence alone, a finer mesh or a higher response cutoff moved the RPA by 0.01 eV (1%) on average.", "the functionals": "Against 5 measured energies of small molecules on RuO₂, IrO₂ and TiN, r²SCAN+rVV10 failed our check. It missed them by 0.47 eV on average (41% of their mean), mostly binding too strongly. The other methods' errors in the energies were 31% in rev-vdW-DF2, 17% in vdW-DF2 and 36% in RPBE. Against the RPA on its own structures, on Cu, Ru, Mo and TiN, r²SCAN+rVV10 bound molecules more strongly by 0.42 eV on average (44%, in 38 cases), and atoms and radicals by 0.45 eV (12%, in 17). rev-vdW-DF2 did so by 21% and 13%. In 70 random cases, two searches that were at least as thorough as this one differed by over 0.05 eV in five (by up to 1.2 eV, or about 50%), and in a sixth only one of them found a minimum with the molecule whole. So a lower structure is missed in a few per cent or more. In 25 cases, 1.3 to 2 times the area moved the energy by 0.02 eV on average (1%), and 0.19 at most. On ten metallic faces two more held layers moved CO's and O's energies by 0.06 eV on average (2%), and by 0.13 at most. "}, "doubts": ["Some of these results are doubtful; see the notes after them."], "adsorption_energy_eV": {"RPA": -0.81, "r²SCAN+rVV10": -0.94, "rev-vdW-DF2": -0.86, "vdW-DF2": -0.8, "RPBE": -0.41}, "agreement": "All the methods agree on the sign.", "structure": {"about": "In Å, from the slab's nearest atom, with z along the outward normal.", "cell_ang": [[10.77, 0.0, 0.0], [0.0, 10.77, 0.0], [0.0, 0.0, 23.0]], "adsorbate": ["N 0.00 0.05 2.28", "H -0.68 -0.59 2.68", "H 0.91 -0.18 2.66", "H -0.24 0.99 2.58"], "nearest_atoms_of_the_slab": ["Ti 0.00 0.00 0.00", "N -0.42 2.09 0.06", "N 2.08 0.42 0.06", "N -2.08 -0.42 0.06", "N 0.42 -2.08 0.06", "Ti 2.49 -1.66 -0.10", "Ti -1.66 -2.49 -0.10", "Ti -2.49 1.66 -0.09", "Ti 1.66 2.49 -0.09", "Ti -0.83 4.15 -0.09"]}, "notes_on_the_results": {"doubts": ["In the runs for the RPA, the DFT code warned of density in vacuum.", "In r²SCAN+rVV10, the DFT code gave the warning density_in_vacuum for the slab with the adsorbate."]}, "run_times": ["the RPA on PBEsol's orbitals, in the DFT code (108 atoms): 213 s on one H200.", "the RPA on PBEsol's orbitals, in the DFT code (104 atoms): 227 s on one H100.", "the RPA on PBEsol's orbitals, for the free adsorbate, in the DFT code (4 atoms): 13 s on one H100."]}